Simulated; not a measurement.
{"formula": "Ca5NbN5", "space_group": "Cm", "property": "elastic stiffness", "method": {"name": "r²SCAN, from the stresses under strains of about 1% with the atoms relaxed, at 0 K", "program": "dft", "known_error": "In our tests of r²SCAN on semiconductors and insulators without moments, the bulk modulus was typically 6% from the measured one (167 crystals), and the shear modulus 4%, mostly too high (57)."}, "notes": ["The constants are the independent ones, in Voigt's notation, with x along a and y in the plane of a and b.", "The first three moduli are a polycrystal's, as Hill's means of Reuss's and Voigt's bounds, and they give the sound speeds and the Debye temperature. The hydrostatic bulk modulus is a single crystal's, in the limit of zero pressure. The minimum conductivity is Cahill's estimate of what vibrations alone would carry in the same solid fully disordered, at high temperature, and isn't the crystal's.", "An elastically stable crystal can still have unstable vibrations."], "values": {"bulk_modulus_GPa": 92.9, "shear_modulus_GPa": 42.2, "young_modulus_GPa": 110, "poisson_ratio": 0.3, "elastically_stable": true, "elastic_constants_GPa": {"C11": 149, "C12": 61.3, "C13": 58.8, "C22": 161, "C23": 58.0, "C33": 174, "C44": 38.0, "C55": 27.2, "C66": 51.9, "C15": 6.1, "C25": 4.1, "C35": 2.4, "C46": 6.0}, "density_g_per_cm3": 3.36, "hydrostatic_bulk_modulus_GPa": 92.4, "bulk_modulus_bounds_GPa": [92.4, 93.4], "shear_modulus_bounds_GPa": [40.6, 43.8], "universal_anisotropy_index": 0.41, "bulk_over_shear_modulus": 2.2, "young_moduli_along_x_y_z_GPa": [116, 128, 142], "linear_compressibilities_along_x_y_z_per_TPa": [4.06, 3.54, 3.22], "longitudinal_sound_speed_km_per_s": 6.66, "transverse_sound_speed_km_per_s": 3.54, "mean_sound_speed_km_per_s": 3.96, "debye_temperature_K": 465, "minimum_lattice_thermal_conductivity_W_per_m_K": 1.2}, "structure": {"cell": {"a": 11.963, "b": 6.936, "c": 8.788, "beta": 100.24}, "sites": [["Ca", "2a", 0, 0, 0], ["Ca", "2a", 0.0966, 0, 0.6746], ["Ca", "2a", 0.3665, 0, 0.3343], ["Ca", "2a", 0.5064, 0, 0.0434], ["Ca", "4b", 0.1226, 0.2413, 0.3493], ["Ca", "4b", 0.2376, 0.2552, 0.0173], ["Ca", "4b", 0.3622, 0.261, 0.6572], ["Nb", "2a", 0.6081, 0, 0.7299], ["Nb", "2a", 0.871, 0, 0.2797], ["N", "2a", 0.1835, 0, 0.1551], ["N", "2a", 0.2468, 0, 0.541], ["N", "2a", 0.5573, 0, 0.5103], ["N", "2a", 0.7035, 0, 0.2029], ["N", "2a", 0.7745, 0, 0.8067], ["N", "2a", 0.9256, 0, 0.4987], ["N", "4b", 0.0487, 0.2764, 0.833], ["N", "4b", 0.4276, 0.2741, 0.1816]], "relaxed_in": "r²SCAN", "starting_structure": "a calculated one from the Materials Project"}, "ground_state": {"method": "r²SCAN", "program": "dft", "energy_above_hull_meV_per_atom": 18, "magnetic_order": "none"}, "notes_on_the_results": {"notes": ["The remaining notes are on the crystal's structure and ground state.", "The crystal lies 18 meV per atom above another structure of this formula, one built by analogy with a form of Sr₅NbN₅, in space group Pbcm.", "At its size, the gap in r²SCAN is typically 20 to 40% too narrow, by our tests, and can be under half the real one."]}, "run_times": {"this_property": ["r²SCAN relaxation in a fixed cell for the elastic constants, 9 runs (22 atoms, 60 k-points): from 20 s (3 steps) to 44 s (5 steps) on 16 vCPUs (AMD EPYC), summing to 5.3 min."]}}